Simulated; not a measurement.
{"series": "Guests making the same hops into vacancies of amorphous Ta₅₀N₃₂O₁₈, in which only the guest changes", "guest": "Mg", "host": "amorphous Ta₅₀N₃₂O₁₈", "what": "One Mg atom on a site of Ta, hopping into a vacancy of that site's element beside it. A real glass needn't diffuse by vacancies, which can close up, above all when it's warm.", "method": "Plane-wave PAW DFT in our DFT code, in neutral cells at the host's own lattice, with a Gaussian smearing of 0.1 eV and no vibrational terms. r²SCAN relaxed the atoms to about 0.025 eV/Å, and ran climbing-image elastic bands to 0.06, at the one k-point (¼, ¼, ¼) and without the program's default test that a top has only one unstable direction. Its energies are single points with a search for lower electronic states, on a shifted 2×2×2 mesh, with a smooth cutoff centred on 540 eV, and are extrapolated to no smearing. PBEsol and RPBE have the same structures, scaled to the host's volume in that functional, with no relaxation or search of their own, so a very low barrier can come out negative. They start from r²SCAN's state, or for a foreign guest from V to Ni afresh, with a moment on it.", "search": "The learned potential PET-MAD-S 1.6 tried 24 random vacancies, each with up to three of its nearest like atoms. 22 stayed open at both ends of a hop with a barrier, and each took its easiest such hop. r²SCAN ran 12 of them for the host's own atom, and these are among those that it confirmed. So they aren't a fair sample of all its sites, and probably favour that atom over a guest. A guest starts from that atom's band. The potential also relaxed three bowed paths for it, and r²SCAN ran the lowest that went another way, if that was about as low. Other neighbours' hops, and the vacancy's way back round the guest, weren't tried.", "definitions": "The substitution energy is that of exchanging a host atom for the guest, with both elements as reservoirs. It and the binding count from any lower state to which the host relaxed once its atom was put back (host_settled_by_eV). A vacancy's formation energy is against its own element too. The binding is positive where the guest makes the vacancy cheaper to form. The barrier is the path's top over its start. The activation over the host's own atom is the guest's barrier, less that atom's on the same hop and less the binding. An element's reference is its crystal, relaxed in each functional: hexagonal close-packed Mg; body-centred cubic Ta. A rate is (kT/h) exp(−barrier/kT), with that prefactor assumed, for a guest that is already at the start. It ignores the hop back, and so is no rate of diffusion. Neighbours lie within 0.45 Å of the sum of the two covalent radii. Charges and volumes are Bader's, and are null where the program warned of unstable basins at or beside the guest, and for Be, whose charges proved erratic. Moments are Hirshfeld's, and in a host that is otherwise no magnet a small one on the cell alone may be an artefact. atoms_near lists those within 3.6 Å of the guest, by their x, y and z from it in Å. band is at the one k-point, and gives each image's distance of the guest from its start in Å, and its energy in eV. Of the other bands, an unfinished one was usually stopped as too high, so its top is no saddle, and one to no well ends under 0.05 eV below its top. band's_warnings are the program's own codes. estimated_change_at_a_relaxed_volume_eV comes from the pressures and the bulk modulus, and isn't included in any value.", "lab_check": "This sort of host hasn't been checked. In metallic glasses, changes between guests in the main method's mean activation over the host's own atom missed those in measured activation energies of diffusion by 105% of their size.", "known_errors": "Sites differ, and one guest's barriers in one host scatter by a median 60% of their mean. A missed path leaves a barrier too high. Twice as many bowed paths from another seed moved 48 barriers by a mean of 0.000 eV (0.0% of their mean size). Going from the one k-point to the mesh moved 1309 barriers of voids and vacancies by a mean of 0.05 eV (5% of their mean size), and a 3×3×3 mesh then moved 16 voids' barriers by a mean of 0.02 eV (1% of their mean size). VASP's r²SCAN, on the same structures, differed from 23 barriers by a mean of 0.005 eV (0.5% of their mean size). The test of a top's order left 13 voids' barriers unchanged, 12 of them in metallic glasses. Three more, in trial cells of nitrides, gave no comparison, as the repeat found a lower start. No larger cell was tried.", "the_host": {"cells": "3 periodic cells with no surface, chosen from four or five for a low energy and no strong Bragg peak, though so small a cell can be partly ordered or demixed. Learned potentials quenched them from the melt (NEP89, under 1 GPa, at about 100 and 600 K/ps; PET-MAD-S 1.6 at about 300 K/ps), with springs to keep hot anions from pairing. The learned PET-MAD-S 1.6 annealed each briefly and kept whichever of 410 or more local disturbances, swaps of unlike atoms among them, lowered it, and r²SCAN relaxed it to about zero stress. Such a glass can still settle further, and a deposited film can be more porous, less pure or crystalline.", "atoms_in_a_cell": {"N": 36, "O": 20, "Ta": 56}, "in_r²SCAN_without_spin": {"density_g_cm3": 13.16, "one_cell's_rough_bulk_modulus_GPa": 230, "states_at_the_Fermi_level_per_eV_and_atom": 0.28, "mean_Bader_charges_e": {"N": -1.71, "O": -1.29, "Ta": 1.56}}}, "over_the_hops": {"on_Ta_sites": {"substitution_energy_eV": {"count": 4, "mean": {"r²SCAN": 0.14, "PBEsol": 0.36, "RPBE": 0.21}, "r²SCAN's_range": [-0.52, 0.72], "r²SCAN's_standard_error": 0.26, "methods'_agreement_beyond_0.05_eV": {"on_each_member's_sign": {"agree": 4, "disagree": 0}, "on_each_pair's_order": {"agree": 5, "disagree": 0, "too_close_to_tell": 1}}}, "binding_to_the_vacancy_eV": {"count": 3, "mean": {"r²SCAN": 0.04, "PBEsol": 0.04, "RPBE": 0.04}, "r²SCAN's_range": [-0.33, 0.56], "r²SCAN's_standard_error": 0.27, "methods'_agreement_beyond_0.05_eV": {"on_each_member's_sign": {"agree": 3, "disagree": 0}, "on_each_pair's_order": {"agree": 2, "disagree": 0, "too_close_to_tell": 1}}}, "barrier_eV": {"count": 4, "mean": {"r²SCAN": 0.41, "PBEsol": 0.41, "RPBE": 0.34}, "r²SCAN's_range": [0.12, 0.64], "r²SCAN's_standard_error": 0.11, "methods'_agreement_beyond_0.05_eV": {"on_each_member's_sign": {"agree": 4, "disagree": 0}, "on_each_pair's_order": {"agree": 5, "disagree": 1}}}, "activation_over_the_host's_own_atom_eV": {"count": 3, "mean": {"r²SCAN": -1.17, "PBEsol": -1.12, "RPBE": -1.15}, "r²SCAN's_range": [-2.25, -0.28], "r²SCAN's_standard_error": 0.58, "methods'_agreement_beyond_0.05_eV": {"on_each_member's_sign": {"agree": 3, "disagree": 0}, "on_each_pair's_order": {"agree": 3, "disagree": 0}}}}}, "hops": [{"hop": 1, "cell": 1, "between_sites_of": "Ta", "barrier_eV": {"r²SCAN": 0.41, "PBEsol": 0.52, "RPBE": 0.3}, "end_over_start_eV": {"r²SCAN": -1.15, "PBEsol": -1.04, "RPBE": -1.01}, "substitution_energy_eV": {"r²SCAN": 0.11, "PBEsol": 0.34, "RPBE": 0.29}, "binding_to_the_vacancy_eV": {"r²SCAN": 0.56, "PBEsol": 0.45, "RPBE": 0.68}, "activation_over_the_host's_own_atom_eV": {"r²SCAN": -2.25, "PBEsol": -2.07, "RPBE": -2.18}, "barrier_of_the_host's_own_atom_eV": {"r²SCAN": 2.1, "PBEsol": 2.14, "RPBE": 1.8}, "vacancy's_formation_energy_with_no_guest_eV": {"r²SCAN": 0.29, "PBEsol": 0.33, "RPBE": -0.15}, "log10_of_the_hop's_rate_per_s": {"100 °C": {"r²SCAN": 7.4, "PBEsol": 5.9, "RPBE": 8.9, "spread": 3.0}, "400 °C": {"r²SCAN": 10.1, "PBEsol": 9.3, "RPBE": 10.9, "spread": 1.6}}, "in_r²SCAN": {"with_no_vacancy": {"distance_from_the_site_Å": 0.2, "neighbours": {"N": {"count": 4, "shortest_Å": 2.04, "mean_Å": 2.1}, "Ta": {"count": 10, "shortest_Å": 2.91, "mean_Å": 3.13}}, "charge_e": 1.7, "volume_Å³": 4.8, "moment_μB": 0.0, "cell's_moment_μB": 0.5}, "at_the_start": {"neighbours": {"N": {"count": 4, "shortest_Å": 2.03, "mean_Å": 2.09}, "Ta": {"count": 10, "shortest_Å": 2.96, "mean_Å": 3.19}}, "charge_e": 1.7, "volume_Å³": 5.0, "moment_μB": 0.0, "atoms_near": "N -1.14 1.57 -0.58; N 0.63 -0.86 1.78; N 1.55 -1.00 -1.02; N -1.16 -1.80 -0.22; N -0.20 1.70 2.21; Ta -1.66 -0.98 -2.25; Ta 1.86 1.02 2.12; Ta 1.03 0.16 -2.82; Ta 2.54 -1.67 0.67; Ta 0.44 -2.80 -1.31; O 1.14 2.04 -2.13; O 1.72 2.63 0.40; Ta -2.97 -1.05 0.42; Ta -0.46 3.14 0.61; O 3.16 0.51 0.66; Ta -0.43 -2.79 1.81; Ta -0.77 0.02 3.29; Ta -0.84 2.40 -2.46; N -3.32 0.14 -1.35; N -2.08 -1.57 2.48"}, "at_the_top": {"neighbours": {"N": {"count": 3, "shortest_Å": 2.07, "mean_Å": 2.27}, "O": {"count": 3, "shortest_Å": 2.08, "mean_Å": 2.1}, "Ta": {"count": 6, "shortest_Å": 2.76, "mean_Å": 3.04}}, "charge_e": 1.73, "volume_Å³": 4.8, "moment_μB": 0.0, "atoms_near": "N 0.57 -1.82 -0.80; O 0.08 1.11 -1.76; O 0.63 1.87 0.67; O 1.93 -0.22 0.90; N -2.03 0.74 -0.23; N -0.21 -1.64 1.96; Ta -0.09 -0.75 -2.66; Ta 0.84 0.49 2.60; Ta -1.47 2.39 1.01; Ta 1.51 -2.50 0.91; N -1.12 1.03 2.76; Ta -1.81 1.82 -1.97; O 2.13 -0.58 -2.45; Ta 1.02 3.12 -0.96; N -2.17 -2.68 0.12"}, "moving_most_across_the_top": "the guest", "at_the_end": {"neighbours": {"O": {"count": 6, "shortest_Å": 1.97, "mean_Å": 2.11}, "Ta": {"count": 6, "shortest_Å": 2.92, "mean_Å": 3.22}}, "charge_e": 1.76, "volume_Å³": 4.7, "moment_μB": 0.0}, "jump_Å": 3.4, "neighbours_left_behind": 12, "other_atoms_that_moved_over_1_Å": [], "band": [[0.0, 0.0], [0.1, 0.12], [0.3, 0.22], [1.3, 0.37], [1.8, 0.34], [2.6, -0.34], [3.1, -0.85], [3.2, -0.99], [3.3, -1.07], [3.3, -1.25], [3.4, -1.31]], "moved_with_spin": false, "rise_in_the_cell's_pressure_from_start_to_top_GPa": 0.91, "estimated_change_at_a_relaxed_volume_eV": {"barrier": 0.04}}}, {"hop": 2, "cell": 1, "between_sites_of": "Ta", "barrier_eV": {"r²SCAN": 0.64, "PBEsol": 0.68, "RPBE": 0.58}, "end_over_start_eV": {"r²SCAN": -1.0, "PBEsol": -0.92, "RPBE": -0.85}, "substitution_energy_eV": {"r²SCAN": 0.25, "PBEsol": 0.36, "RPBE": 0.24}, "binding_to_the_vacancy_eV": {"r²SCAN": -0.11, "PBEsol": -0.12, "RPBE": -0.29}, "activation_over_the_host's_own_atom_eV": {"r²SCAN": -0.97, "PBEsol": -1.02, "RPBE": -0.89}, "barrier_of_the_host's_own_atom_eV": {"r²SCAN": 1.73, "PBEsol": 1.81, "RPBE": 1.76}, "vacancy's_formation_energy_with_no_guest_eV": {"r²SCAN": 1.15, "PBEsol": 1.38, "RPBE": 0.66}, "log10_of_the_hop's_rate_per_s": {"100 °C": {"r²SCAN": 4.2, "PBEsol": 3.7, "RPBE": 5.1, "spread": 1.4}, "400 °C": {"r²SCAN": 8.3, "PBEsol": 8.1, "RPBE": 8.8, "spread": 0.7}}, "in_r²SCAN": {"with_no_vacancy": {"distance_from_the_site_Å": 0.4, "neighbours": {"N": {"count": 2, "shortest_Å": 2.08, "mean_Å": 2.13}, "Ta": {"count": 12, "shortest_Å": 2.81, "mean_Å": 3.08}}, "charge_e": 1.58, "volume_Å³": 5.2, "moment_μB": 0.0}, "at_the_start": {"neighbours": {"N": {"count": 2, "shortest_Å": 2.01, "mean_Å": 2.03}, "Ta": {"count": 11, "shortest_Å": 2.81, "mean_Å": 3.14}}, "charge_e": 1.61, "volume_Å³": 5.3, "moment_μB": 0.0, "atoms_near": "N 1.34 1.50 -0.13; N -1.87 0.65 0.53; Ta 2.16 0.63 1.68; N -1.50 -2.10 1.35; Ta -2.67 -1.16 -0.21; Ta 0.39 2.28 -1.86; Ta -0.55 -2.95 -0.37; Ta -0.64 -0.17 -2.95; Ta 2.83 0.35 -1.21; Ta -1.80 -0.37 2.53; Ta 2.41 -1.99 0.80; N -0.22 -2.12 -2.47; Ta -2.51 1.55 -1.40; N -2.58 -0.48 -2.12; Ta 1.79 -2.02 -2.28; Ta 0.21 -2.60 2.39"}, "at_the_top": {"neighbours": {"N": {"count": 2, "shortest_Å": 1.98, "mean_Å": 1.98}, "Ta": {"count": 6, "shortest_Å": 2.83, "mean_Å": 3.15}}, "charge_e": 1.63, "volume_Å³": 6.3, "moment_μB": 0.0, "atoms_near": "N -1.98 0.00 -0.02; N 1.38 0.99 -1.04; Ta 2.30 -0.46 1.58; Ta -1.92 -1.12 2.02; Ta 0.21 1.74 -2.50; Ta 2.72 -0.41 -1.67; N -1.53 -2.76 0.76; Ta -2.72 -1.84 -0.75; N -1.34 2.73 -1.50; Ta -2.64 0.89 -1.96; N 0.58 3.41 0.64"}, "moving_most_across_the_top": "the guest", "at_the_end": {"neighbours": {"N": {"count": 5, "shortest_Å": 2.05, "mean_Å": 2.19}, "Ta": {"count": 11, "shortest_Å": 3.0, "mean_Å": 3.19}}, "charge_e": 1.71, "volume_Å³": 4.8, "moment_μB": 0.0}, "jump_Å": 2.43, "neighbours_left_behind": 7, "other_atoms_that_moved_over_1_Å": [], "band": [[0.0, 0.0], [0.0, 0.06], [0.1, 0.23], [0.4, 0.43], [0.9, 0.56], [1.2, 0.46], [1.7, 0.12], [2.0, -0.16], [2.2, -0.58], [2.4, -0.84], [2.4, -0.96]], "moved_with_spin": false, "rise_in_the_cell's_pressure_from_start_to_top_GPa": 1.09, "estimated_change_at_a_relaxed_volume_eV": {"barrier": 0.01}}}, {"hop": 3, "cell": 2, "between_sites_of": "Ta", "barrier_eV": {"r²SCAN": 0.12, "PBEsol": 0.11, "RPBE": 0.1}, "end_over_start_eV": {"r²SCAN": -0.01, "PBEsol": 0.05, "RPBE": 0.02}, "substitution_energy_eV": {"r²SCAN": -0.52, "PBEsol": -0.23, "RPBE": -0.43}, "binding_to_the_vacancy_eV": {"r²SCAN": -0.33, "PBEsol": -0.23, "RPBE": -0.27}, "activation_over_the_host's_own_atom_eV": {"r²SCAN": -0.28, "PBEsol": -0.28, "RPBE": -0.38}, "barrier_of_the_host's_own_atom_eV": {"r²SCAN": 0.73, "PBEsol": 0.62, "RPBE": 0.75}, "vacancy's_formation_energy_with_no_guest_eV": {"r²SCAN": 0.76, "PBEsol": 0.92, "RPBE": 0.44}, "log10_of_the_hop's_rate_per_s": {"100 °C": {"r²SCAN": 11.2, "PBEsol": 11.4, "RPBE": 11.5, "spread": 0.3}, "400 °C": {"r²SCAN": 12.2, "PBEsol": 12.3, "RPBE": 12.4, "spread": 0.2}}, "in_r²SCAN": {"with_no_vacancy": {"distance_from_the_site_Å": 0.6, "neighbours": {"N": {"count": 3, "shortest_Å": 2.0, "mean_Å": 2.07}, "O": {"count": 1, "shortest_Å": 1.97, "mean_Å": 1.97}, "Ta": {"count": 7, "shortest_Å": 2.74, "mean_Å": 2.98}}, "charge_e": 1.68, "volume_Å³": 4.7, "moment_μB": 0.0}, "at_the_start": {"neighbours": {"N": {"count": 3, "shortest_Å": 2.0, "mean_Å": 2.06}, "Ta": {"count": 7, "shortest_Å": 2.88, "mean_Å": 3.19}}, "charge_e": 1.67, "volume_Å³": 5.6, "moment_μB": 0.0, "atoms_near": "N 0.31 0.19 1.97; N -1.57 -1.16 -0.57; N 2.05 -0.56 0.06; Ta -1.79 -0.18 -2.24; Ta 2.51 1.44 -0.21; O 0.57 -2.88 -0.22; O 1.79 0.88 -2.17; Ta 2.01 -0.98 2.06; Ta 0.15 2.10 -2.33; O -2.76 1.86 0.36; Ta 1.23 1.94 2.51; Ta -0.55 -2.77 -1.96; Ta 2.44 -2.39 -0.87; N -0.59 2.93 1.95; O 0.33 -2.07 2.91; Ta -3.06 -1.82 0.48"}, "at_the_top": {"neighbours": {"N": {"count": 2, "shortest_Å": 1.97, "mean_Å": 2.03}, "Ta": {"count": 8, "shortest_Å": 2.87, "mean_Å": 3.22}}, "charge_e": 1.67, "volume_Å³": 5.7, "moment_μB": 0.0, "atoms_near": "N 0.69 -0.25 1.83; N -1.15 -1.57 -0.72; N 2.41 -1.02 -0.12; O -2.26 1.35 0.21; Ta -1.39 -0.64 -2.43; Ta 2.86 0.93 -0.38; Ta 0.54 1.65 -2.50; N -0.19 2.47 1.79; N -0.82 2.84 -1.11; O 2.17 0.42 -2.34; Ta 1.64 1.48 2.37; Ta 0.99 3.14 0.04; Ta 2.37 -1.43 1.85; N -2.04 -0.02 2.79; Ta -0.34 -0.89 3.36; Ta -2.63 -2.28 0.31; O 0.96 -3.36 -0.39"}, "moving_most_across_the_top": "the guest", "at_the_end": {"neighbours": {"N": {"count": 3, "shortest_Å": 2.03, "mean_Å": 2.25}, "O": {"count": 1, "shortest_Å": 2.08, "mean_Å": 2.08}, "Ta": {"count": 10, "shortest_Å": 2.98, "mean_Å": 3.27}}, "charge_e": 1.71, "volume_Å³": 5.3, "moment_μB": 0.0}, "jump_Å": 1.28, "neighbours_left_behind": 4, "other_atoms_that_moved_over_1_Å": [], "band": [[0.0, 0.0], [0.3, 0.06], [0.6, 0.12], [0.8, 0.08], [1.1, -0.01], [1.2, -0.04], [1.3, -0.05]], "moved_with_spin": false, "rise_in_the_cell's_pressure_from_start_to_top_GPa": -0.08, "estimated_change_at_a_relaxed_volume_eV": {"barrier": 0.0}}}, {"hop": 4, "cell": 3, "between_sites_of": "Ta", "no_binding": "The guest's places with and without the vacancy are 1.1 Å apart, so the difference between two sites might count as binding.", "doubts": ["Some of these results are doubtful; see the notes after them."], "barrier_eV": {"r²SCAN": 0.46, "PBEsol": 0.33, "RPBE": 0.39}, "end_over_start_eV": {"r²SCAN": -0.19, "PBEsol": -0.23, "RPBE": -0.03}, "substitution_energy_eV": {"r²SCAN": 0.72, "PBEsol": 0.98, "RPBE": 0.72}, "barrier_of_the_host's_own_atom_eV": {"r²SCAN": 1.41, "PBEsol": 1.34, "RPBE": 1.49}, "vacancy's_formation_energy_with_no_guest_eV": {"r²SCAN": -0.07, "PBEsol": 0.82, "RPBE": -0.15}, "log10_of_the_hop's_rate_per_s": {"100 °C": {"r²SCAN": 6.6, "PBEsol": 8.4, "RPBE": 7.6, "spread": 1.8}, "400 °C": {"r²SCAN": 9.7, "PBEsol": 10.7, "RPBE": 10.2, "spread": 1.0}}, "in_r²SCAN": {"with_no_vacancy": {"distance_from_the_site_Å": 0.2, "neighbours": {"N": {"count": 4, "shortest_Å": 2.09, "mean_Å": 2.23}, "O": {"count": 1, "shortest_Å": 2.21, "mean_Å": 2.21}, "Ta": {"count": 10, "shortest_Å": 2.73, "mean_Å": 3.05}}, "charge_e": 1.67, "volume_Å³": 4.7, "moment_μB": 0.0}, "at_the_start": {"neighbours": {"N": {"count": 3, "shortest_Å": 2.01, "mean_Å": 2.13}, "O": {"count": 1, "shortest_Å": 1.96, "mean_Å": 1.96}, "Ta": {"count": 8, "shortest_Å": 2.91, "mean_Å": 3.17}}, "charge_e": 1.71, "volume_Å³": 5.0, "moment_μB": 0.0, "atoms_near": "O 0.75 -1.71 0.61; N 1.45 1.35 0.36; N -2.06 0.45 0.45; N -0.49 -0.86 -2.00; Ta -0.88 -2.57 -1.03; O -1.48 -1.30 2.25; Ta -2.62 -0.09 -1.47; Ta 1.18 2.44 -1.36; Ta 1.08 1.66 2.32; Ta -1.77 0.78 2.52; Ta 0.56 -1.60 2.72; N -0.38 3.23 -0.17; N -0.62 2.02 -2.57; Ta -2.86 -1.74 0.76; Ta 0.45 0.51 -3.46; N 3.45 -0.67 -0.50"}, "at_the_top": {"neighbours": {"N": {"count": 2, "shortest_Å": 1.99, "mean_Å": 2.1}, "O": {"count": 1, "shortest_Å": 1.95, "mean_Å": 1.95}, "Ta": {"count": 7, "shortest_Å": 2.89, "mean_Å": 3.13}}, "charge_e": 1.69, "volume_Å³": 5.5, "moment_μB": 0.0, "cell's_moment_μB": 0.4, "atoms_near": "O 0.63 -1.74 0.61; N 1.41 1.36 0.37; N -0.56 -0.84 -1.97; N -2.79 0.16 0.64; Ta -0.92 -2.56 -0.97; Ta -2.65 -0.08 -1.42; Ta 0.96 1.67 2.32; Ta 1.13 2.45 -1.37; O -1.57 -1.31 2.26; Ta 0.48 -1.57 2.74; Ta -2.00 0.74 2.49; N -0.39 3.29 -0.20; N -0.69 2.01 -2.56; Ta 0.41 0.52 -3.45; N 3.45 -0.67 -0.45; Ta 2.79 -2.05 0.87"}, "moving_most_across_the_top": "N, 2.9 Å from the guest", "at_the_end": {"neighbours": {"N": {"count": 4, "shortest_Å": 2.04, "mean_Å": 2.22}, "O": {"count": 1, "shortest_Å": 1.96, "mean_Å": 1.96}, "Ta": {"count": 8, "shortest_Å": 2.91, "mean_Å": 3.07}}, "charge_e": 1.71, "volume_Å³": 4.8, "moment_μB": 0.0, "cell's_moment_μB": 0.4}, "jump_Å": 1.55, "neighbours_left_behind": 6, "other_atoms_that_moved_over_1_Å": ["N 1.3"], "band": [[0.0, 0.0], [0.0, 0.08], [0.0, 0.26], [0.1, 0.51], [0.1, 0.31], [0.1, 0.06], [0.2, 0.0], [0.6, 0.07], [0.9, 0.03], [1.3, -0.13], [1.6, -0.24]], "moved_with_spin": false, "rise_in_the_cell's_pressure_from_start_to_top_GPa": 0.1, "estimated_change_at_a_relaxed_volume_eV": {"barrier": 0.0}}, "notes_on_the_results": {"doubts": ["The motion across the top is chiefly that of other atoms, so the barrier of the hopping atom's own step may differ."]}}], "run_times": ["r²SCAN relaxations and elastic bands in our DFT code, for a hop into a vacancy, 4 runs (111 atoms): 40 to 63 s each on one H200.", "searches for lower electronic states, and single points in r²SCAN, PBEsol and RPBE, in our DFT code, 6 runs (111 to 112 atoms): 53 to 161 s each on one H200.", "a search for paths on the learned potential PET-MAD-S 1.6, 4 runs (111 atoms): 415 to 558 s each on 4 vCPUs (AMD EPYC).", "r²SCAN relaxations and elastic bands in our DFT code, for a hop into a vacancy, 4 runs (111 atoms): 39 to 62 s each on one H100.", "searches for lower electronic states, and single points in r²SCAN, PBEsol and RPBE, in our DFT code, 9 runs (111 to 112 atoms): 52 to 207 s each on one H100.", "r²SCAN relaxations in our DFT code, of a guest on the host's site, 4 runs (112 atoms): 262 to 1,297 s each on 8 vCPUs (AMD EPYC, Intel Xeon).", "r²SCAN relaxation of an element's crystal in our DFT code, 2 runs (1 to 2 atoms): 9 to 19 s each on 8 vCPUs (AMD EPYC).", "PBEsol relaxation of an element's crystal in our DFT code, 2 runs (1 to 2 atoms): 7 to 14 s each on 8 vCPUs (AMD EPYC).", "RPBE relaxation of an element's crystal in our DFT code, 2 runs (1 to 2 atoms): 14 to 52 s each on 8 vCPUs (AMD EPYC, Intel Xeon)."]}